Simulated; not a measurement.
{"formula": "ZnSe", "space_group": "Fm-3m", "property": "Seebeck coefficient against doping and temperature", "of": {"carriers": "holes"}, "method": {"name": "Boltzmann equation at a constant relaxation time, on r²SCAN's bands with spin–orbit coupling", "program": "The DFT code and BoltzTraP2 26.3.1", "known_error": "In our tests on six undoped semimetals at 300 K, it had the wrong sign in four, and missed the measured coefficients by 9 to 177 μV/K. In later tests with the DFT code on ScAs and WSi₂, whose bands overlap by over 1 eV, it had the right signs, and missed their small coefficients by up to 7 μV/K. Our only test on a doped crystal whose bands overlap by over 0.1 eV in r²SCAN was Cu₃SbSe₄, which is really a semiconductor, and there it missed measured coefficients by up to 340 μV/K."}, "notes": ["BoltzTraP2 interpolated the bands from 700 k-points that symmetry leaves distinct, and misses further points near the edges by about 4 meV.", "Each mass is that of one parabolic band with as many holes and the same conductivity or Seebeck coefficient. Those are of the holes alone, and count the undoped crystal's own among them.", "While one sign of carrier conducts, the coefficient depends on how the relaxation time changes with energy, and not on its length. The second set of values has scattering in proportion to the density of states, which in doped crystals missed measurements by more, nearly always falling short, and sometimes had the wrong sign. Among undoped semimetals it had the measured sign in CoSi, NbP, NbAs, TaAs and ScAs, but on r²SCAN's bands not in Fe₂VAl.", "Doping only moves the Fermi level in the static crystal's bands, which is crude at 10²¹ per cm³. Phonon drag and polarons are left out, and whether the crystal can be so doped or so heated isn't calculated."], "caution": "Some of these results are doubtful; see the notes after them.", "values": {"net_doping_per_cm3": [1e+18, 1e+19, 1e+20, 1e+21], "seebeck_coefficient_microvolt_per_K": {"300 K": [41, 41, 43, 50], "600 K": [48, 49, 52, 68], "900 K": [46, 46, 50, 73]}, "seebeck_coefficient_with_scattering_by_density_of_states_microvolt_per_K": {"300 K": [-118, -118, -114, -49], "600 K": [-100, -101, -104, -110], "900 K": [-82, -82, -85, -103]}, "conductivity_over_relaxation_time_1e18_per_ohm_m_s": {"300 K": [120, 120, 120, 160], "600 K": [130, 130, 130, 160], "900 K": [140, 140, 140, 170]}, "undoped_seebeck_coefficient_microvolt_per_K": {"300 K": 41, "600 K": 48, "900 K": 46}, "undoped_seebeck_coefficient_with_scattering_by_density_of_states_microvolt_per_K": {"300 K": -118, "600 K": -100, "900 K": -82}, "undoped_conductivity_over_relaxation_time_1e18_per_ohm_m_s": {"300 K": 120, "600 K": 130, "900 K": 140}, "undoped_carriers_of_each_sign_per_cm3": {"300 K": 6.1e+20, "600 K": 6.8e+20, "900 K": 7.7e+20}, "fermi_level_below_the_valence_band_top_eV": {"300 K": [0.05, 0.05, 0.05, 0.1], "600 K": [0.02, 0.02, 0.02, 0.08], "900 K": [-0.02, -0.02, -0.01, 0.05]}, "conductivity_mass_in_electron_masses": {"300 K": [0.45, 0.45, 0.45, 0.46], "600 K": [0.47, 0.47, 0.47, 0.49], "900 K": [0.5, 0.5, 0.5, 0.52]}, "seebeck_mass_in_electron_masses": {"300 K": [4.8, 4.8, 4.8, 4.8], "600 K": [4.4, 4.4, 4.4, 4.2], "900 K": [4.0, 4.0, 4.0, 3.8]}, "highest_power_factor_over_relaxation_time_1e10_W_per_m_K2_s": {"300 K": 40, "600 K": 77, "900 K": 90}, "doping_at_that_power_factor_per_cm3": {"300 K": 1e+21, "600 K": 1e+21, "900 K": 1e+21}, "seebeck_coefficient_at_that_power_factor_microvolt_per_K": {"300 K": 50, "600 K": 68, "900 K": 73}, "overlap_of_these_bands_eV": 0.66}, "structure": {"cell": {"a": 5.316}, "sites": [["Zn", "4a", 0, 0, 0], ["Se", "4b", 0.5, 0.5, 0.5]], "relaxed_in": "r²SCAN", "starting_structure": "a calculated one from the Materials Cloud three-dimensional crystals database, as copied in the data set Massive Atomic Diversity"}, "ground_state": {"method": "r²SCAN", "program": "dft", "energy_above_hull_meV_per_atom": 319, "magnetic_order": "none"}, "notes_on_the_results": {"notes": ["The undoped crystal's own electrons and holes change the coefficient by 10 μV/K or more up to 10²¹ per cm³ at 300 K, up to 10²¹ at 600 K and up to 10²¹ at 900 K, and the second set's often at heavier doping and lower temperature too. Those values hang on the overlap, and on giving electrons and holes the same relaxation time. r²SCAN can close a real gap. HSE06 gives these bands no gap.", "The bands have an overlap of 0.66 eV, against an overlap of 0.66 eV without spin–orbit coupling. A narrow gap or an overlap can change much with the method, and these results with it.", "Within 0.3 eV of their top, the valence bands have maxima at a point near k = (0.36, 0.36, 0.01) (12 valleys) and at L (4 valleys, 0.05 eV lower). Here k is in the reciprocal axes of the conventional cell. Valleys with a barrier of under 15 meV between them count as one.", "If the real crystal has a gap, even HSE06 may leave it too narrow or closed, since the structure was relaxed without one, which can move the bonds that set it.", "The undoped values hang on the overlap, and the coefficient above all on the assumption that electrons and holes have the same relaxation time. At 300, 600 and 900 K the two sets disagree even in its sign, so the bands alone don't settle it.", "The highest power factor is sought among the dopings of 10¹⁷ to 10²¹ per cm³ that give the coefficient the carriers' own sign, and leave the Fermi level within 0.5 eV of the overlap. At 300, 600 and 900 K it is still rising at one of those limits. At 300, 600 and 900 K its coefficient is under 100 μV/K in size, so the carriers' own conduction of heat would leave a poor thermoelectric.", "The remaining notes are on the crystal's structure and ground state.", "The crystal lies 319 meV per atom above another structure of this formula, a measured one (COD 9008857) in space group F-43m."]}, "run_times": {"this_property": ["r²SCAN+SOC single point with band energies, 4 runs (2 atoms, 11×11×11 k-mesh): from 9 s (bands at 45 k-points) to 14 s (bands at 256 k-points) on 4 vCPUs (AMD EPYC), summing to 48 s.", "BoltzTraP2, band interpolation and Boltzmann transport (2 atoms, 4 bands, 700 irreducible k-points): 49 s on 4 vCPUs (AMD EPYC).", "BoltzTraP2, band interpolation and search for valleys (2 atoms, 4 bands, 700 irreducible k-points): 51 s on 4 vCPUs (AMD EPYC).", "Together these used 9.9 vCPU-minutes."]}}